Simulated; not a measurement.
{"formula": "SrMgPdCu", "space_group": "R3m", "property": "Bader charges", "method": {"name": "r²SCAN, with Bader's analysis of the density", "program": "our DFT code", "known_error": "In our tests on over 100 crystals, our DFT code's and VASP's mean charges of an element differed by 0.01 e in the median, and by about 0.3 e at most, in perchlorates, where our DFT code's match a calculation with all the electrons."}, "notes": ["A Bader charge is not an oxidation state: in a salt it's usually smaller, and in an alloy it also counts how the atoms share the space.", "Our own script averages the atoms' charges, and gives any maximum of the density on a bond between two like atoms of a non-metal or metalloid to those atoms.", "Electrons between the atoms, as in an electride, count as an atom's unless the density has a maximum there."], "values": {"mean_charges_e": {"Sr": 1.35, "Mg": 1.42, "Pd": -1.78, "Cu": -0.99}, "mean_basin_volumes_Å3": {"Sr": 21.9, "Mg": 8.4, "Pd": 35.2, "Cu": 27.2}}, "structure": {"cell": {"a": 4.501, "c": 15.871}, "sites": [["Sr", "3a", 0, 0, 0], ["Mg", "3a", 0, 0, 0.4969], ["Pd", "3a", 0, 0, 0.8062], ["Cu", "3a", 0, 0, 0.1922]], "relaxed_in": "r²SCAN", "starting_structure": "a calculated one from the Alexandria database"}, "ground_state": {"method": "r²SCAN", "program": "our DFT code", "energy_above_hull_meV_per_atom": 51, "magnetic_order": "none"}, "run_times": {"this_property": ["Our DFT code, r²SCAN single point with Bader charges (4 atoms, 2,560 k-points): 32 s on 4 vCPUs (AMD EPYC)."]}}